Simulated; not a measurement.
{"material": "amorphous SiO₂/largely crystalline HfO₂ with an oxide layer of 50% Ta and 50% V", "family": "dipole layers between amorphous silica and largely crystalline hafnia", "design": {"dopant": "Ta", "codopant": "V", "share": 50}, "added_cations_1e14_per_cm2": {"Ta": 3.63, "V": 3.63}, "method": "Learned potentials made this structure. NEP89 quenched the two films, and PET-MAD relaxed them, and then, with every mass set to 25 u, melted the middle of the stack at 5000 K, held it at 3200 K for 4.5 ps, cooled it to 1400 K in 9 ps and then to 100 K, and relaxed it. r²SCAN at 500 eV (PAW, Γ point, dipole correction) then relaxed it for up to 12 steps, towards 0.12 eV/Å. Atoms tagged 0 stayed where the potentials put them, and those tagged 2 moved as one body. The undoped stacks' and crystalline oxides' values were calculated beforehand in the DFT code, with the same PAW files. A threshold shift is the vacuum step of a blank, which is the same stack with a layer of HfO₂, less this stack's.", "check_against_measurements": "This method missed its check: for six elements, differences between mean shifts were 0.32 V off, where 0.25 was allowed and predicting no change gives 0.44. That supports a large change's direction, and not its size. The other quantities are unchecked. No measured shift was compared for V.", "limits": "There is no silicon channel, gate metal or fixed charge, and the layer was put at the interface by hand. The potentials have no explicit long-range electrostatics. PET-MAD's energies favour large dipoles more than r²SCAN's do, so it probably exaggerates differences between layers. The slab's free faces can set its gap. The melt's height is fixed by an assumed volume for each oxide, which the added thickness mostly repeats.", "note": "This is one small glass. Its step scatters from glass to glass by 0.6 to 1.2 V, depending on the layer, so only the mean of many is a prediction. A state's shares are as the DFT code divides it among the atoms, and another division would give other shares.", "zero_of_the_shifts": "The blank only adds HfO₂ to HfO₂, which should shift nothing, yet its vacuum step lies 0.26 ± 0.05 V from that of the stack with no layer, for an unknown cause. So the zero of these shifts is unsure by about that much, and those from the blank were mostly more negative than the measured ones.", "threshold_shift_of_all_cells_V": {"mean": -0.324, "standard_error": 0.056, "cells": 124, "mean_from_the_stack_with_no_layer": -0.07}, "r2SCAN": {"vacuum_step_hafnia_less_silica_eV": -1.226, "slab_gap_eV": 1.985, "highest_filled_state_shares": {"O": 0.94, "Si": 0.0, "Hf": 0.05, "V": 0.0, "Ta": 0.01}, "lowest_empty_state_shares": {"O": 0.26, "Si": 0.01, "Hf": 0.02, "V": 0.72, "Ta": 0.0}, "threshold_shift_V": -0.069, "largest_force_left_eV_per_angstrom": 0.099, "dopants": {"Ta": {"effective_coordination_number": 4.65, "oxygen_bond_angstrom": 1.926, "share_of_its_oxygens_on_Si": 0.12, "share_of_its_oxygens_on_Hf": 0.65}, "V": {"effective_coordination_number": 3.75, "oxygen_bond_angstrom": 1.709, "share_of_its_oxygens_on_Si": 0.38, "share_of_its_oxygens_on_Hf": 0.31}}, "Si_O_Si_bridges": 42, "oxygens_on_one_Si": 12, "O_O_bonds": 0}, "structure_from_the_learned_potentials": {"cell_angstrom": [10.5, 10.5, 30.0], "elements": "O O Si O O O O Si O O O Si O O O Si O Si Si O O O O O O O Si O Si Si O O O Si O O Si O Si O Si O O O O Si O O Si O Si O O O O Si O O Si O O Si Si O O Si Si O Si Si O O O O Hf O O O O O O O O O Hf Hf O Hf Hf O O Hf O Hf O O O Hf O Hf Hf O O O O O O Hf Hf O O O Hf Hf O O Hf O Hf O O Hf O O O Hf O O O O Hf Hf O Hf O O O Hf O O O O Hf Hf V Ta O Ta O O Ta O O V O O O V O O V O Ta O O O O O O O O O", "tags": "1000100110000110010010110010011010101111100110011111001110000100111100112212111222122212111221121121212122212211121212112222122111122211211121211111111111111111111111111111", "positions_angstrom": [[6.39, 9.06, 10.015], [10.329, 9.98, 5.563], [3.38, 1.358, 6.266], [6.757, 5.049, 8.46], [0.693, 9.208, 10.042], [6.169, 8.656, 5.763], [4.841, 9.188, 7.945], [3.368, 0.414, 11.335], [10.013, 1.643, 13.306], [3.032, 5.545, 5.338], [8.821, 7.913, 5.639], [7.364, 7.682, 6.306], [7.902, 3.769, 6.491], [0.199, 6.705, 11.365], [3.694, 1.85, 10.666], [0.332, 0.782, 6.382], [10.494, 8.426, 7.672], [4.396, 2.038, 9.186], [10.331, 9.633, 8.761], [9.469, 2.91, 8.487], [9.124, 4.642, 10.547], [4.723, 3.605, 9.087], [4.92, 5.859, 10.434], [5.624, 0.953, 9.198], [10.488, 4.592, 6.783], [1.016, 7.548, 5.372], [10.161, 3.642, 9.802], [3.54, 8.05, 6.0], [9.413, 3.357, 6.927], [4.307, 5.958, 11.961], [7.434, 4.095, 13.489], [0.295, 0.471, 7.985], [0.25, 2.639, 10.955], [10.304, 8.426, 6.041], [5.072, 4.821, 12.829], [1.853, 0.997, 5.946], [0.955, 9.499, 11.598], [3.276, 3.217, 17.045], [3.856, 9.096, 16.026], [8.569, 6.347, 12.969], [0.507, 2.673, 12.568], [9.912, 2.078, 6.059], [6.963, 6.157, 6.003], [8.267, 7.324, 10.339], [0.892, 4.557, 9.251], [3.625, 4.202, 6.104], [1.872, 6.428, 7.504], [1.77, 0.418, 11.604], [7.741, 8.476, 9.355], [3.832, 9.816, 10.222], [5.787, 4.648, 9.724], [10.072, 9.671, 12.419], [3.558, 1.579, 7.873], [3.666, 2.724, 5.415], [5.824, 2.159, 12.82], [5.191, 9.88, 9.337], [7.825, 0.099, 13.614], [4.324, 0.111, 5.799], [2.386, 6.914, 6.02], [5.187, 4.408, 6.472], [7.48, 7.823, 7.906], [3.463, 8.682, 13.03], [4.714, 9.126, 6.344], [2.556, 3.998, 7.328], [2.049, 8.506, 12.26], [6.216, 3.684, 12.512], [9.43, 0.151, 13.558], [2.736, 5.556, 12.168], [6.7, 4.818, 6.849], [1.29, 4.928, 7.74], [4.278, 2.168, 14.997], [8.777, 9.716, 9.207], [6.398, 5.75, 24.598], [1.148, 8.504, 22.837], [0.686, 0.503, 17.099], [1.14, 5.776, 22.646], [10.009, 10.094, 15.014], [1.652, 1.565, 15.671], [6.971, 1.854, 18.145], [4.652, 8.506, 22.825], [4.65, 0.531, 22.64], [6.398, 0.5, 24.593], [2.689, 9.629, 17.084], [2.895, 5.751, 24.591], [9.9, 9.624, 23.134], [8.146, 1.787, 24.23], [2.947, 4.906, 20.882], [8.147, 7.036, 24.227], [1.041, 0.961, 20.556], [1.029, 10.093, 19.007], [4.342, 7.7, 19.842], [4.648, 1.789, 24.224], [4.646, 3.254, 22.835], [4.695, 1.014, 20.528], [6.337, 4.528, 20.986], [9.898, 8.189, 24.662], [1.387, 4.638, 18.853], [8.057, 0.716, 20.55], [6.396, 8.191, 24.649], [4.827, 5.812, 20.51], [4.648, 7.041, 24.219], [2.732, 2.142, 20.62], [6.396, 2.941, 24.658], [6.346, 9.784, 21.058], [1.144, 3.252, 22.834], [9.895, 5.747, 24.598], [8.154, 8.501, 22.837], [10.005, 8.641, 19.397], [9.893, 4.371, 23.127], [9.894, 2.939, 24.655], [6.704, 6.939, 20.489], [9.929, 4.59, 21.06], [8.141, 5.349, 20.392], [2.894, 4.372, 23.127], [9.986, 9.762, 21.048], [2.901, 8.19, 24.648], [2.95, 8.992, 19.167], [9.901, 0.498, 24.606], [5.249, 2.428, 17.062], [6.731, 7.068, 17.95], [2.895, 2.94, 24.654], [2.901, 9.623, 23.123], [8.153, 0.525, 22.649], [4.649, 5.776, 22.642], [8.118, 9.541, 19.212], [1.146, 1.787, 24.226], [2.902, 0.499, 24.591], [4.773, 10.102, 18.999], [0.206, 4.219, 13.06], [7.611, 9.268, 16.227], [6.11, 0.87, 14.322], [6.398, 4.372, 23.129], [8.144, 3.247, 22.834], [1.145, 7.038, 24.226], [9.616, 1.734, 17.189], [4.552, 2.448, 19.013], [8.145, 5.775, 22.645], [1.005, 5.75, 20.429], [1.492, 1.874, 18.462], [2.866, 10.016, 20.899], [1.143, 0.529, 22.645], [8.688, 4.309, 15.874], [6.404, 9.624, 23.124], [6.268, 8.602, 19.446], [9.08, 8.762, 15.925], [7.985, 5.524, 14.638], [4.994, 10.198, 15.67], [2.704, 3.274, 18.866], [6.568, 3.888, 10.925], [1.07, 6.596, 14.15], [8.202, 2.99, 17.295], [8.997, 7.134, 15.425], [2.046, 2.466, 13.212], [1.598, 5.269, 13.505], [3.194, 8.647, 14.61], [4.457, 5.365, 18.546], [10.121, 9.047, 17.342], [9.192, 6.226, 11.347], [4.455, 7.49, 12.532], [6.097, 4.175, 16.968], [2.67, 2.67, 14.88], [6.862, 2.002, 15.683], [5.484, 6.115, 17.085], [2.412, 4.433, 14.863], [9.551, 6.778, 19.86], [1.471, 7.611, 19.674], [4.069, 10.233, 12.702], [8.37, 4.196, 18.718], [6.47, 1.796, 20.812], [4.362, 7.674, 16.723], [9.748, 1.752, 20.38], [6.352, 6.131, 15.275]]}, "structure_after_r2SCAN": {"cell_angstrom": [10.5, 10.5, 30.0], "elements": "O O Si O O O O Si O O O Si O O O Si O Si Si O O O O O O O Si O Si Si O O O Si O O Si O Si O Si O O O O Si O O Si O Si O O O O Si O O Si O O Si Si O O Si Si O Si Si O O O O Hf O O O O O O O O O Hf Hf O Hf Hf O O Hf O Hf O O O Hf O Hf Hf O O O O O O Hf Hf O O O Hf Hf O O Hf O Hf O O Hf O O O Hf O O O O Hf Hf O Hf O O O Hf O O O O Hf Hf V Ta O Ta O O Ta O O V O O O V O O V O Ta O O O O O O O O O", "tags": "1000100110000110010010110010011010101111100110011111001110000100111100112212111222122212111221121121212122212211121212112222122111122211211121211111111111111111111111111111", "positions_angstrom": [[6.389, 9.074, 10.017], [10.329, 9.98, 5.563], [3.38, 1.358, 6.266], [6.757, 5.049, 8.46], [0.754, 9.249, 10.007], [6.169, 8.656, 5.763], [4.841, 9.188, 7.945], [3.403, 0.426, 11.326], [10.033, 1.674, 13.263], [3.032, 5.545, 5.338], [8.821, 7.913, 5.639], [7.364, 7.682, 6.306], [7.902, 3.769, 6.491], [0.216, 6.757, 11.216], [3.721, 1.862, 10.662], [0.332, 0.782, 6.382], [10.494, 8.426, 7.672], [4.405, 2.04, 9.176], [10.331, 9.633, 8.761], [9.469, 2.91, 8.487], [9.141, 4.632, 10.533], [4.723, 3.605, 9.087], [4.919, 5.86, 10.395], [5.641, 0.964, 9.177], [10.488, 4.592, 6.783], [1.016, 7.548, 5.372], [10.179, 3.633, 9.791], [3.54, 8.05, 6.0], [9.413, 3.357, 6.927], [4.308, 5.929, 11.918], [7.466, 4.085, 13.397], [0.295, 0.471, 7.985], [0.286, 2.635, 10.93], [10.304, 8.426, 6.041], [5.073, 4.777, 12.769], [1.853, 0.997, 5.946], [1.007, 9.514, 11.564], [3.3, 3.158, 16.823], [3.908, 9.098, 15.935], [8.648, 6.371, 12.916], [0.537, 2.716, 12.546], [9.912, 2.078, 6.059], [6.963, 6.157, 6.003], [8.213, 7.29, 10.327], [0.903, 4.557, 9.248], [3.625, 4.202, 6.104], [1.872, 6.428, 7.504], [1.816, 0.433, 11.63], [7.73, 8.472, 9.357], [3.835, 9.839, 10.193], [5.786, 4.651, 9.703], [10.115, 9.677, 12.36], [3.558, 1.579, 7.873], [3.666, 2.724, 5.415], [5.88, 2.126, 12.701], [5.2, 9.894, 9.324], [7.865, 0.067, 13.499], [4.324, 0.111, 5.799], [2.386, 6.914, 6.02], [5.187, 4.408, 6.472], [7.48, 7.823, 7.906], [3.518, 8.66, 12.96], [4.714, 9.126, 6.344], [2.556, 3.998, 7.328], [2.1, 8.507, 12.201], [6.237, 3.668, 12.443], [9.468, 0.174, 13.474], [2.736, 5.557, 12.119], [6.7, 4.818, 6.849], [1.29, 4.928, 7.74], [4.352, 2.194, 14.823], [8.788, 9.697, 9.236], [6.374, 5.787, 24.382], [1.124, 8.541, 22.622], [0.684, 0.486, 16.908], [1.116, 5.813, 22.43], [10.027, 10.12, 14.935], [1.74, 1.5, 15.528], [7.016, 1.791, 18.021], [4.628, 8.543, 22.61], [4.627, 0.568, 22.425], [6.375, 0.537, 24.378], [2.689, 9.589, 16.938], [2.872, 5.788, 24.376], [9.877, 9.661, 22.919], [8.123, 1.824, 24.014], [2.923, 4.926, 20.688], [8.123, 7.073, 24.012], [1.008, 0.989, 20.354], [1.013, 10.113, 18.821], [4.319, 7.7, 19.641], [4.624, 1.826, 24.008], [4.623, 3.291, 22.619], [4.699, 1.008, 20.334], [6.317, 4.564, 20.764], [9.874, 8.226, 24.446], [1.396, 4.642, 18.639], [8.022, 0.752, 20.31], [6.372, 8.228, 24.434], [4.799, 5.831, 20.315], [4.624, 7.078, 24.003], [2.699, 2.192, 20.42], [6.372, 2.978, 24.443], [6.298, 9.824, 20.824], [1.12, 3.289, 22.619], [9.871, 5.784, 24.382], [8.13, 8.538, 22.621], [9.998, 8.655, 19.226], [9.87, 4.408, 22.912], [9.871, 2.976, 24.439], [6.665, 7.0, 20.356], [9.901, 4.622, 20.849], [8.117, 5.403, 20.195], [2.871, 4.409, 22.912], [9.966, 9.81, 20.843], [2.878, 8.227, 24.433], [2.928, 8.996, 18.993], [9.878, 0.535, 24.391], [5.288, 2.345, 16.917], [6.79, 6.905, 17.848], [2.872, 2.977, 24.439], [2.877, 9.66, 22.908], [8.13, 0.562, 22.434], [4.625, 5.813, 22.426], [8.102, 9.525, 19.025], [1.122, 1.824, 24.011], [2.879, 0.536, 24.376], [4.759, 10.107, 18.781], [0.178, 4.263, 13.009], [7.598, 9.252, 16.149], [6.145, 0.832, 14.189], [6.374, 4.409, 22.913], [8.121, 3.284, 22.619], [1.121, 7.075, 24.01], [9.63, 1.712, 17.024], [4.548, 2.436, 18.822], [8.122, 5.812, 22.43], [0.979, 5.757, 20.212], [1.502, 1.888, 18.245], [2.856, 10.048, 20.701], [1.12, 0.566, 22.43], [8.763, 4.284, 15.759], [6.381, 9.66, 22.908], [6.254, 8.6, 19.234], [9.067, 8.762, 15.801], [8.042, 5.499, 14.538], [5.0, 10.251, 15.596], [2.701, 3.274, 18.689], [6.601, 3.893, 10.87], [1.07, 6.611, 14.049], [8.221, 2.974, 17.159], [8.994, 7.128, 15.352], [2.064, 2.586, 13.183], [1.614, 5.255, 13.473], [3.262, 8.596, 14.535], [4.42, 5.318, 18.355], [10.123, 9.006, 17.189], [9.228, 6.231, 11.282], [4.501, 7.461, 12.473], [6.132, 4.101, 16.836], [2.752, 2.714, 14.891], [6.906, 1.956, 15.545], [5.513, 6.054, 16.933], [2.454, 4.511, 14.843], [9.539, 6.79, 19.645], [1.45, 7.626, 19.501], [4.138, 10.215, 12.662], [8.377, 4.18, 18.565], [6.445, 1.826, 20.647], [4.493, 7.719, 16.641], [9.721, 1.778, 20.149], [6.383, 6.079, 15.14]]}, "run_times": ["melt and quench of 2 cells with the learned potential PET-MAD, 64 runs (172 atoms): 1,992 to 7,139 s each on 4 vCPUs (AMD EPYC, Intel Xeon).", "r²SCAN relaxation, 128 runs (172 atoms): 123 to 1,000 s each on 16 vCPUs (AMD EPYC, Intel Xeon).", "HSE06 single point, 4 runs (172 atoms): 624 to 1,039 s each on 16 vCPUs (AMD EPYC, Intel Xeon)."]}